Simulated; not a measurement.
{"formula": "TlVO(SO4)2", "space_group": "P2_12_12_1", "property": "electric field gradients and quadrupole couplings", "method": {"name": "r²SCAN", "program": "dft", "known_error": "In our tests on 74 crystals, 83 quadrupole couplings of various elements lay typically 10% from the measured ones, and within 25% four times in five, though small ones can be far off."}, "notes": ["The gradients are for atoms at rest. Vzz is the tensor's principal value of largest size. A coupling is the size of eQVzz/h, for the isotope's tabulated quadrupole moment Q (Stone, IAEA, INDC(NDS)-0833, 2021). A site's number counts its element's sites in the structure's order.", "Spin–orbit coupling is left out, which can move the gradients at and beside Tl. In our tests it moved some heavy elements' by next to nothing, and Bi's in Bi₂Se₃ by over half.", "We haven't compared a gradient at Tl with measurement, so the known error doesn't cover it.", "The remaining notes are on the crystal's structure and ground state.", "The gap in r²SCAN is typically 20 to 30% too narrow, by our tests."], "caution": "Some of these results are doubtful; see the notes after them.", "structure": {"cell": {"a": 4.945, "b": 8.846, "c": 16.95}, "sites": [["Tl", "4a", 0.2254, 0.0865, 0.4446], ["V", "4a", 0.2471, 0.1692, 0.1918], ["S", "4a", 0.2436, 0.3755, 0.9255], ["S", "4a", 0.2467, 0.7706, 0.1991], ["O", "4a", 0.0214, 0.1928, 0.2855], ["O", "4a", 0.026, 0.9156, 0.6116], ["O", "4a", 0.0463, 0.3327, 0.7383], ["O", "4a", 0.0533, 0.5866, 0.3601], ["O", "4a", 0.2079, 0.2327, 0.6151], ["O", "4a", 0.2138, 0.5176, 0.4889], ["O", "4a", 0.2437, 0.336, 0.163], ["O", "4a", 0.2409, 0.7821, 0.445], ["O", "4a", 0.2459, 0.0828, 0.7371]], "relaxed_in": "r²SCAN", "starting_structure": "a calculated one from the Materials Cloud three-dimensional crystals database, as copied in the data set Massive Atomic Diversity"}, "values": {"sites": {"Tl": {"Vzz_1e21_V_per_m2": 6.18, "asymmetry": 0.33}, "V": {"Vzz_1e21_V_per_m2": -3.05, "asymmetry": 0.91, "Vzz_axis": "towards a neighbouring O", "isotope": "51V", "quadrupole_coupling_size_MHz": 3.83, "highest_NQR_line_MHz": 0.749}, "S1": {"Vzz_1e21_V_per_m2": -5.2, "asymmetry": 0.63, "isotope": "33S", "quadrupole_coupling_size_MHz": 8.72, "highest_NQR_line_MHz": 4.64}, "S2": {"Vzz_1e21_V_per_m2": -4.35, "asymmetry": 0.69, "isotope": "33S", "quadrupole_coupling_size_MHz": 7.3, "highest_NQR_line_MHz": 3.93}, "O1": {"Vzz_1e21_V_per_m2": 14.2, "asymmetry": 0.27, "isotope": "17O", "quadrupole_coupling_size_MHz": 8.81, "highest_NQR_line_MHz": 2.61}, "O2": {"Vzz_1e21_V_per_m2": 14.3, "asymmetry": 0.28, "isotope": "17O", "quadrupole_coupling_size_MHz": 8.84, "highest_NQR_line_MHz": 2.61}, "O3": {"Vzz_1e21_V_per_m2": 14.1, "asymmetry": 0.1, "isotope": "17O", "quadrupole_coupling_size_MHz": 8.74, "highest_NQR_line_MHz": 2.62}, "O4": {"Vzz_1e21_V_per_m2": 13.8, "asymmetry": 0.12, "isotope": "17O", "quadrupole_coupling_size_MHz": 8.57, "highest_NQR_line_MHz": 2.56}, "O5": {"Vzz_1e21_V_per_m2": 12.7, "asymmetry": 0.13, "isotope": "17O", "quadrupole_coupling_size_MHz": 7.86, "highest_NQR_line_MHz": 2.35}, "O6": {"Vzz_1e21_V_per_m2": 12.7, "asymmetry": 0.21, "isotope": "17O", "quadrupole_coupling_size_MHz": 7.86, "highest_NQR_line_MHz": 2.34}, "O7": {"Vzz_1e21_V_per_m2": -3.85, "asymmetry": 0.18, "isotope": "17O", "quadrupole_coupling_size_MHz": 2.39, "highest_NQR_line_MHz": 0.711}, "O8": {"Vzz_1e21_V_per_m2": 12.7, "asymmetry": 0.03, "isotope": "17O", "quadrupole_coupling_size_MHz": 7.83, "highest_NQR_line_MHz": 2.35}, "O9": {"Vzz_1e21_V_per_m2": 13.0, "asymmetry": 0.08, "isotope": "17O", "quadrupole_coupling_size_MHz": 8.06, "highest_NQR_line_MHz": 2.42}}}, "ground_state": {"method": "r²SCAN", "program": "dft", "energy_above_hull_meV_per_atom": 0, "magnetic_order": "none"}, "notes_on_the_results": {"notes": ["By Löwdin's projections, V's d orbitals hold 3.16 electrons, and dxy + dx²−y² − (dxz + dyz)/2 − dz² is −0.37, with z along the axis of Vzz. These counts move charge from anions to cations, so they compare only between sites with like neighbours, and to about 0.03 electron. A positive imbalance makes Vzz more positive, but uneven p orbitals, which aren't counted, often outweigh it.", "Where the asymmetry is near 1, Vzz's sign and axis say little."]}, "run_times": {"this_property": ["r²SCAN single point with electric field gradients (52 atoms, 60 k-points): 28 s on 16 vCPUs (AMD EPYC).", "r²SCAN single point (52 atoms, 60 k-points): 69 s on 16 vCPUs (AMD EPYC).", "Together these used 26 vCPU-minutes."]}}